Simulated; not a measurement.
{"formula": "InAl3As4", "space_group": "P-43m", "property": "a dopant's or impurity's charge states, levels and formation energy", "of": {"defect": "Co on In's site"}, "series": ["Guests on In's site in InAl3As4 (P-43m)", "Co on In's site in different crystals"], "results": {"r²SCAN": {"method": {"name": "r²SCAN supercell at one k-point, searched from several starting structures in PBEsol, corrected for its size, and set against HSE06's band edges, with the energies of the states that are stable or nearly so from a larger supercell of 96 atoms", "program": "VASP 6.6.1 for the supercells and the alignment of the band edges, and our DFT code for the host's permittivities, gap in HSE06 and competing phases, with our own scripts for the search, the relaxations and the size correction", "known_error": "As it's run here, against 45 measured levels of 3d metals on a site (19 in Si or Ge), this method was 0.21 eV off on average, or 17% of the gap (101% at worst), and mostly too high, where guessing mid-gap is 24% off. Any that it didn't find in the gap (8) count as at its edge. That missed our pass mark, since it often mistook the change from one guest to another. As it's run here, 30 levels of 3d metals were 0.19 eV from measured ones on average, or 22% of their mean depth, and mostly too high. Any that it didn't find in the gap (1) count as at its edge. The tests of the method as it's run here weren't blind: the calculation, and our rules for which values count, were refined after results on those cases had been seen, though nothing was fitted to them. With earlier builds and no larger supercell, a blind test passed our mark on 28 levels of Ti to Cu, nearly all in tetrahedral semiconductors, whose depths were 0.18 eV from measured ones on average (21% of the mean depth), though both in gaps of over 3.5 eV were 0.8 eV too high. Formation energies were checked only for 8 interstitial 3d metals in Si, and were 0.43 eV (16%) from measured ones on average, and mostly too low.", "formation_energies": "They are VASP's, all lowered by 0.02 eV, which is our DFT code's difference from it on single points at a charge of −1, each with its own elements. That is because VASP's PAW files here are lighter."}, "values": {"host_band_gap_in_HSE06_eV": 2.15, "stable_charges": null, "transition_levels": [{"charges": "+1/0", "above_valence_band_eV": null, "below_conduction_band_eV": null}, {"charges": "0/-1", "above_valence_band_eV": null, "below_conduction_band_eV": null}, {"charges": "-1/-2", "above_valence_band_eV": 2.15, "below_conduction_band_eV": 0.0}], "formation_energy_with_fermi_level_at_valence_band_top_eV": {"+1": 1.42, "0": null, "-1": 2.12, "-2": 4.27}, "formation_energy_with_fermi_level_in_mid_gap_eV": null, "growth_for_these_energies": {"favours_the_defect": "most", "chemical_potentials_from_elements_at_0_K_eV": {"Co": -0.19, "In": -0.45}, "in_equilibrium_with": ["the phases into which the crystal would decompose, in its place", "solid CoAs₂ from the Materials Project", "solid InAs from the Materials Project", "solid CoAl from the Materials Project", "solid AlAs from the Materials Project"]}, "unpaired_electrons": {"+1": 1, "0": null, "-1": 3, "-2": 2}}, "bader_charges": {"method": "Bader's partition of r²SCAN's density in our DFT code, on VASP's structures and spins, in units of e. They are usually much smaller than formal charges.", "by_the_cell's_charge": {"+1": {"guest": 0.44, "atom_that_it_replaces": 0.83, "nearest_neighbours": [{"element": "As", "count": 4, "mean_charge": -1.52, "in_the_perfect_crystal": -1.78}]}, "0": {"guest": 0.51, "atom_that_it_replaces": 0.83, "nearest_neighbours": [{"element": "As", "count": 4, "mean_charge": -1.67, "in_the_perfect_crystal": -1.78}]}, "−1": {"guest": 0.58, "atom_that_it_replaces": 0.83, "nearest_neighbours": [{"element": "As", "count": 4, "mean_charge": -1.83, "in_the_perfect_crystal": -1.78}]}, "−2": {"guest": 0.36, "atom_that_it_replaces": 0.83, "nearest_neighbours": [{"element": "As", "count": 4, "mean_charge": -1.88, "in_the_perfect_crystal": -1.78}]}}}, "second_code": {"method": "Our DFT code repeated the stable states in r²SCAN as single points on VASP's structures and spins, with its own PAW files and its own energies of the elements. It then searched each for a lower electronic state, with the spin free and the atoms held. The structures, the band edges, any change in a larger supercell and any hydrogen-like estimate are taken from the first calculation, so those aren't checked.", "levels_above_valence_band": {"(−1/−2)": {"VASP_eV": 2.15, "dft_eV": 2.15, "difference_as_percent_of_the_gap": 0.0}}, "search_by_charge": {"+1": "It found no state more than 0.05 eV lower.", "0": "It found no state more than 0.05 eV lower.", "−1": "It found no state more than 0.05 eV lower.", "−2": "It found no state more than 0.05 eV lower."}}}, "HSE06": {"method": {"name": "HSE06 supercell at one k-point, with the atoms relaxed from where r²SCAN left them after a search in PBEsol, and corrected for its size, with r²SCAN's changes of energy in a larger supercell of 96 atoms", "program": "Our DFT code, after the semilocal runs in VASP 6.6.1, with our own scripts for the search, the relaxations and the size correction", "known_error": "As it's run here, against 45 measured levels of 3d metals on a site (19 in Si or Ge), this method was 0.18 eV off on average, or 16% of the gap (101% at worst), where guessing mid-gap is 24% off. Any that it didn't find in the gap (7) count as at its edge. That missed our pass mark, since it often mistook the change from one guest to another. As it's run here, 30 levels of 3d metals were 0.18 eV from measured ones on average, or 21% of their mean depth. Any that it didn't find in the gap (5) count as at its edge. The tests of the method as it's run here weren't blind: the calculation, and our rules for which values count, were refined after results on those cases had been seen, though nothing was fitted to them."}, "values": {"host_band_gap_eV": 2.15, "stable_charges": null, "transition_levels": [{"charges": "0/-1", "above_valence_band_eV": null, "below_conduction_band_eV": null}]}}, "DD-RSH-CAM": {"method": {"name": "DD-RSH-CAM supercell at one k-point, with the atoms relaxed from where r²SCAN left them after a search in PBEsol, and corrected for its size, with r²SCAN's changes of energy in a larger supercell of 96 atoms", "program": "Our DFT code, after the semilocal runs in VASP 6.6.1, with our own scripts for the search, the relaxations and the size correction", "known_error": "As it's run here, against 42 measured levels of 3d metals on a site (19 in Si or Ge), this method was 0.23 eV off on average, or 19% of the gap (89% at worst), where guessing mid-gap is 24% off. Any that it didn't find in the gap (7) count as at its edge. That missed our pass mark, since it often mistook the change from one guest to another. It gave no value for 3 more. As it's run here, 27 levels of 3d metals were 0.44 eV from measured ones on average, or 51% of their mean depth. We count that as a miss. Any that it didn't find in the gap (7) count as at its edge. It gave no value for 3 more, which may be the harder ones. The tests of the method as it's run here weren't blind: the calculation, and our rules for which values count, were refined after results on those cases had been seen, though nothing was fitted to them."}, "values": {"host_band_gap_eV": 2.26, "stable_charges": null, "transition_levels": [{"charges": "0/-1", "above_valence_band_eV": null, "below_conduction_band_eV": null}]}}}, "explaining_quantities": {"about": "These are for the first supercell, and the charges that came out stable, except those whose energy is only an estimate. Each functional relaxes from the last one's structure, and stops once it's predicted to gain under 8 meV more (16 in r²SCAN, after its first step), so distances may be a few hundredths of an Å off its own minimum, or still the last one's. One k-point can split bonds that should be equal, by as much as 6% for a soft centre in a narrow gap, and so a splitting of that size doesn't show a real distortion. A guest's move off its site may be false too. Orbitals are Kohn–Sham ones at the supercell's one k-point, which misses the band edges, and count from that functional's own valence-band top with no correction for the cell's charge, so they aren't transition levels. The nearest atoms needn't all be bonded.", "host_band_edges_on_r²SCAN's_structure_with_the_mean_potentials_aligned": {"r²SCAN": {"valence_band_top_eV": 0.0, "conduction_band_bottom_eV": 1.87}, "HSE06": {"valence_band_top_eV": -0.21, "conduction_band_bottom_eV": 1.94}}, "host_static_permittivity_in_r²SCAN_principal_values": [11.2, 11.2, 11.2], "r²SCAN": {"moments_and_shares": "within VASP's atomic spheres", "nearest_atoms_of_the_replaced_atom_Å": {"As": [2.61, 2.61, 2.61, 2.61]}, "by_charge": {"+1": {"is_settled": false, "nearest_atoms_Å": {"As": [2.34, 2.34, 2.34, 2.34]}, "guest_off_its_site_Å": 0.03, "largest_move_of_a_host_atom_Å": 0.29, "the_cell's_moment_μB": 1, "moment_on_the_guest_μB": 1.46, "highest_filled_orbital": {"eV": -0.25, "percent_on_the_guest": 25}, "lowest_empty_orbital": {"eV": 0.06, "percent_on_the_guest": 32}}, "0": {"is_settled": false, "nearest_atoms_Å": {"As": [2.37, 2.37, 2.38, 2.38]}, "guest_off_its_site_Å": 0.01, "largest_move_of_a_host_atom_Å": 0.26, "the_cell's_moment_μB": 2, "moment_on_the_guest_μB": 1.9, "highest_filled_orbital": {"eV": -0.1, "percent_on_the_guest": 24}, "lowest_empty_orbital": {"eV": 0.19, "percent_on_the_guest": 34}}, "-1": {"is_settled": false, "nearest_atoms_Å": {"As": [2.4, 2.4, 2.41, 2.41]}, "guest_off_its_site_Å": 0.0, "largest_move_of_a_host_atom_Å": 0.2, "the_cell's_moment_μB": 3, "moment_on_the_guest_μB": 2.29, "highest_filled_orbital": {"eV": 0.02, "percent_on_the_guest": 29}, "lowest_empty_orbital": {"eV": 1.75, "percent_on_the_guest": 81}}, "-2": {"is_settled": false, "nearest_atoms_Å": {"As": [2.37, 2.37, 2.39, 2.4]}, "guest_off_its_site_Å": 0.12, "largest_move_of_a_host_atom_Å": 0.28, "the_cell's_moment_μB": 2, "highest_filled_orbital": {"eV": 1.51, "percent_on_the_guest": 81}, "lowest_empty_orbital": {"eV": 2.34, "percent_on_the_guest": 8}}}}, "HSE06": {"moments_and_shares": "Hirshfeld's and Voronoi's, in our DFT code", "nearest_atoms_of_the_replaced_atom_Å": {"As": [2.6, 2.6, 2.6, 2.6]}, "by_charge": {"0": {"is_settled": false, "nearest_atoms_Å": {"As": [2.44, 2.44, 2.44, 2.45]}, "guest_off_its_site_Å": 0.01, "largest_move_of_a_host_atom_Å": 0.18, "the_cell's_moment_μB": 2, "moment_on_the_guest_μB": 2.36, "highest_filled_orbital": {"eV": -0.26, "percent_on_the_guest": 8}, "lowest_empty_orbital": {"eV": 0.22, "percent_on_the_guest": 13}}, "-1": {"is_settled": false, "nearest_atoms_Å": {"As": [2.44, 2.44, 2.44, 2.44]}, "guest_off_its_site_Å": 0.01, "largest_move_of_a_host_atom_Å": 0.16, "the_cell's_moment_μB": 3, "moment_on_the_guest_μB": 2.56, "highest_filled_orbital": {"eV": -0.2, "percent_on_the_guest": 9}, "lowest_empty_orbital": {"eV": 2.53, "percent_on_the_guest": 27}}}}, "DD-RSH-CAM": {"moments_and_shares": "Hirshfeld's and Voronoi's, in our DFT code", "nearest_atoms_of_the_replaced_atom_Å": {"As": [2.61, 2.61, 2.61, 2.61]}, "by_charge": {"0": {"is_settled": false, "nearest_atoms_Å": {"As": [2.5, 2.5, 2.5, 2.52]}, "guest_off_its_site_Å": 0.0, "largest_move_of_a_host_atom_Å": 0.13, "the_cell's_moment_μB": 2, "moment_on_the_guest_μB": 2.72, "highest_filled_orbital": {"eV": -0.31, "percent_on_the_guest": 6}, "lowest_empty_orbital": {"eV": 0.22, "percent_on_the_guest": 10}}, "-1": {"is_settled": false, "nearest_atoms_Å": {"As": [2.49, 2.49, 2.49, 2.49]}, "guest_off_its_site_Å": 0.0, "largest_move_of_a_host_atom_Å": 0.12, "the_cell's_moment_μB": 3, "moment_on_the_guest_μB": 2.81, "highest_filled_orbital": {"eV": -0.26, "percent_on_the_guest": 7}, "lowest_empty_orbital": {"eV": 2.7, "percent_on_the_guest": 2}}}}}, "structure": {"host": {"relaxed_in": "r²SCAN", "relaxed_by": "our DFT code", "cell": {"a": 5.781}, "sites": [["In", "1a", 0, 0, 0], ["Al", "3c", 0, 0.5, 0.5], ["As", "4e", 0.2605, 0.2605, 0.2605]], "starting_structure": "an ordered model of a disordered alloy, made by putting other elements into a structure from the Materials Project or the Crystallography Open Database and relaxing it with the learned potential PET-OMat"}, "defect_in_r²SCAN": {"supercell_vectors_Å": [[-5.781, -5.781, 5.781], [-5.781, 5.781, 5.781], [-5.781, 0.0, -11.561]], "the_16_nearest_atoms_from_the_guest_by_charge_Å": {"+1, not settled": [["As", 1.43, -1.26, -1.36], ["As", -1.43, -1.25, 1.37], ["As", 1.37, 1.36, 1.32], ["As", -1.39, 1.37, -1.31], ["Al", -0.04, -2.77, -2.82], ["Al", 0.04, -2.77, 2.83], ["Al", -2.88, -2.79, -0.02], ["Al", 2.88, -2.79, 0.03], ["Al", 0.04, 2.86, -2.83], ["Al", -0.04, 2.86, 2.84], ["Al", -2.89, -0.01, -2.84], ["Al", 2.89, -0.01, 2.85], ["Al", 2.87, 2.89, -0.06], ["Al", -2.88, 2.89, 0.07], ["Al", 2.9, 0.07, -2.9], ["Al", -2.9, 0.07, 2.9]], "0, not settled": [["As", 1.4, 1.31, 1.4], ["As", -1.41, 1.31, -1.39], ["As", 1.41, -1.3, -1.4], ["As", -1.41, -1.29, 1.41], ["Al", -0.01, -2.8, -2.84], ["Al", 0.02, -2.8, 2.84], ["Al", -2.85, -2.8, -0.01], ["Al", 0.01, 2.81, -2.85], ["Al", 2.85, -2.8, 0.01], ["Al", 2.85, 2.81, -0.02], ["Al", -0.01, 2.81, 2.85], ["Al", -2.85, 2.81, 0.02], ["Al", 2.89, -0.01, 2.89], ["Al", -2.89, -0.01, -2.89], ["Al", 2.9, 0.01, -2.91], ["Al", -2.9, 0.02, 2.91]], "-1, not settled": [["As", 1.39, 1.39, 1.39], ["As", -1.39, 1.39, -1.39], ["As", 1.39, -1.39, -1.39], ["As", -1.39, -1.39, 1.39], ["Al", 0.01, 2.84, 2.85], ["Al", -0.01, 2.84, -2.84], ["Al", 2.84, 2.85, 0.01], ["Al", -2.84, 2.85, -0.01], ["Al", 2.85, 0.02, 2.85], ["Al", -2.85, 0.02, -2.85], ["Al", 0.02, -2.85, -2.85], ["Al", -0.03, -2.85, 2.85], ["Al", 2.85, -2.85, -0.02], ["Al", -2.85, -2.85, 0.03], ["Al", 2.85, -0.02, -2.86], ["Al", -2.85, -0.02, 2.86]], "-2, not settled": [["As", 1.41, -1.27, -1.41], ["As", -1.42, -1.26, 1.42], ["As", -1.35, 1.46, -1.33], ["As", 1.33, 1.46, 1.35], ["Al", 2.84, -2.73, -0.04], ["Al", 0.04, -2.73, -2.85], ["Al", -2.86, -2.73, 0.06], ["Al", -0.06, -2.73, 2.86], ["Al", 2.82, 0.17, 2.83], ["Al", -2.83, 0.17, -2.82], ["Al", 2.85, 0.08, -2.86], ["Al", -2.86, 0.07, 2.87], ["Al", -0.04, 2.93, -2.81], ["Al", 2.81, 2.93, 0.04], ["Al", -2.82, 2.94, -0.02], ["Al", 0.02, 2.93, 2.83]]}}}, "notes": {"on all the methods": ["Charges from +2 to −4 were calculated, in a supercell of 48 atoms whose images lie 10.0 Å apart. There, at one mean-value k-point, away from Γ, VASP relaxed 55 defect structures with PBEsol, and then, with r²SCAN, the best at each charge that the defect held. A relaxation stops, often at its first step in the second functional, once it is predicted to gain under 4 meV more in the first or 8 meV in the second (16 after its first step), and that gain is counted. One that runs out of steps may have up to 50 meV left. The size correction (after Kumagai and Oba) uses a static permittivity of 11.2. Of the structures in PBEsol, 20 began from random distortions, at charges of +2, +1, 0, −1 and −2. Where PBEsol left other forms near the best there, the lowest few were relaxed in r²SCAN too. That stage found no clearly lower state that is counted.", "An electron that might trap itself beside it wasn't sought.", "Only the nearest neighbours are listed, so longer bonds may be left out.", "Every value leaves out spin–orbit coupling, which in r²SCAN narrows the host's gap by 0.10 eV (5%).", "The host was relaxed with its symmetry kept. On a coarser k-mesh that both codes took, VASP's gap with the supercell's PAW files differs from our DFT code's in HSE06 by +0.001 eV (+0.0%), and in DD-RSH-CAM by +0.015 eV (+0.7%).", "DD-RSH-CAM's share of exact exchange comes from the electronic permittivity in r²SCAN, and wasn't made self-consistent. Fitted to the screening in the random-phase approximation on r²SCAN's bands, its inverse range is 1.19 Å⁻¹.", "The search can still miss a lower structure. In 91 settled defects of a random sample, twelve further random starting structures at each charge that they held lowered the least energy at some Fermi level by over 0.1 eV in 11, in r²SCAN's first supercell. The median of those falls was 0.4 eV (17% of the gap), and the largest 1.9 eV. Counting unstable charges too, 27 of 424 states fell by over 0.1 eV. This record's values include no such further random structures.", "To scale any error here, 0.1 eV is 4.6% of this crystal's gap in HSE06. The tests and other runs of ours that the methods' notes cite mostly used earlier builds of the programs."], "on r²SCAN": ["Aligned by the mean electrostatic potential, HSE06's valence-band top lies 0.21 eV below r²SCAN's, and its conduction-band bottom 0.07 eV above r²SCAN's, whose gap is 1.87 eV with the supercell's settings. Unless it is said below, a deep level stays put while those edges move, so its depth changes by that edge's shift.", "With r²SCAN, VASP also relaxed the states that are stable or nearly so in a larger supercell, of 96 atoms whose images lie 14.2 Å apart, and corrected them likewise. That changed their energies by −0.31 eV at +1, −0.04 eV at −1 and −0.09 eV at −2. One more state was run in that cell, but at a charge of 0, a carrier that was held in the first cell didn't stay localised there by our test, which can be too strict, so its energy is less sure. The results include those changes, while the structures and the relaxation that follows a capture are the first cell's. Any other charge takes the change of the nearest one that was repeated. Counting from the valence-band top, the first cell alone gave (+1/0) at 0.04 eV; (0/−1) at 0.39 eV. Not all of that is settled. A still larger cell might move (+1/0) and (0/−1) by up to as much again, either way.", "At a charge of 0, with two unpaired electrons and 92% of the atoms' spin on one Co, it has 4 As at 2.38 Å, where In had 4 As at 2.61 Å. At a charge of −1, with three unpaired electrons and 91% of the atoms' spin on one Co, it has 4 As at 2.41 Å, where In had 4 As at 2.61 Å. At a charge of +1, with one unpaired electron and 79% of the atoms' spin on one Co, it has 4 As at 2.34 Å, where In had 4 As at 2.61 Å. At a charge of −2, with two unpaired electrons and 96% of the atoms' spin on one Co, it has 4 As at 2.37 to 2.40 Å, where In had 4 As at 2.61 Å.", "These energies put the crystal 11 meV per atom above its competing phases of other formulas, which is within the functional's error, so it is taken as level with them, which narrows the chemical potentials' range or fixes them.", "The following capture's numbers are only for information, and aren't settled, since the energy of one of its two charges isn't. At a charge of 0 the defect can capture an electron from the conduction-band bottom, which frees 1.63 eV. The atoms then move, by 2.4 amu^½ Å in mass-weighted distance, and give 0.24 eV to phonons, so the emission peaks at 1.39 eV. Of that relaxation, 0.05 eV is the correction for the cell's size, mostly for the ions' polarisation beyond it. The motion and its forces are only those within the cell. By the forces that set off that motion, the phonons' mean energy is 29 meV, and so the Huang–Rhys factor is 8.1. That makes the band 0.20 eV wide at half its height in the cold, and 0.27 eV at 300 K. The two states' parabolas cross 2.0 eV up, which is the classical barrier to capture without light. Any error in HSE06's gap passes into these energies.", "Where Co has a partly filled d or f shell, its levels are less sure, since r²SCAN misplaces such a shell. The spin isn't settled, since in the first supercell, with four unpaired electrons the charge of 0 lies only about 0.11 eV higher than with two. That near the conduction-band bottom, and at so high a charge, (−1/−2) may not lie in the gap at all, given the error of the correction for the cell's size.", "At a charge of 0 the larger supercell gave no usable energy for its lowest state, so that charge's energy and levels aren't settled. That charge may be the lowest in mid-gap, so the energy there isn't settled.", "These numbers aren't settled, and are only for information. The charges that came out stable are +1, 0, −1 and −2. With the Fermi level at the valence-band top, the formation energy came out at 1.60 eV at a charge of 0. Counted from the valence-band top, the runs put the level (+1/0) at 0.18 eV and the level (0/−1) at 0.53 eV. In mid-gap the formation energy came out at 1.05 eV.", "With the Fermi level at the valence-band top, the formation energy is 11.21 eV at a charge of −4. By these runs that charge is never stable, and in a larger cell the defect may not keep it.", "With the Fermi level less than 0.03 eV below the conduction-band bottom its energy is below zero, so it would form until it had pushed the Fermi level back.", "At a charge of +2, where it isn't stable, the last carriers may be the band's own, which only so small a cell holds near the defect. The level (−1/−2) lies inside r²SCAN's own conduction band, and would leave the gap if it moved with that edge to HSE06's.", "The chemical potentials rest on energies at 0 K in r²SCAN, by our DFT code, of the elements, the host and any competing phases, each relaxed within its symmetry and searched for lower magnetic states in small cells. Those phases were picked from lists of known and predicted crystals by earlier calculations and learned potentials' estimates, so one may have been missed. Unmeasured cells that seem to be only the host with a little of the guest weren't counted."], "on HSE06": ["Our DFT code then relaxed the perfect cell and nine of the defect's structures in HSE06, on the same lattice. The perfect cell's atoms moved by up to 0.01 Å, which gained 0.00 eV, and the defect's structures were given the same moves beforehand. The valence-band top and the gap of 2.15 eV are HSE06's by our DFT code for the crystal's own cell, whose atoms were relaxed likewise, but on a k-mesh and with its symmetry kept. That hardly changed the gap.", "The study in r²SCAN has these doubts. At a charge of 0 the larger supercell gave no usable energy for its lowest state, so that charge's energy and levels aren't settled. That charge may be the lowest in mid-gap, so the energy there isn't settled. The hybrid started only from its structures, so a level beside a charge of 0 isn't settled here either.", "At each structure's end our DFT code searched for a lower electronic state, with the net spin free. The atoms were held in that search, so it can miss a state that is lower only once they have moved. At a charge of +2 the state that counts is that search's, with opposed moments and no net spin, and lies 0.67 eV below the state with no net spin from which the search began, which is part of its gain on relaxing. At a charge of −4 it found a state 0.91 eV lower, with a net moment of 0.0 μB, which isn't counted, since a carrier is in a band or a wide orbital there, which gains too much by exchange with itself in so small a cell.", "With r²SCAN, VASP also relaxed the states that are stable or nearly so in a larger supercell, of 96 atoms whose images lie 14.2 Å apart, and corrected them likewise. That changed their energies by −0.31 eV at +1, −0.04 eV at −1 and −0.09 eV at −2. One more state was run in that cell, but at a charge of 0, a carrier that was held in the first cell didn't stay localised there by our test, which can be too strict, so its energy is less sure. HSE06 wasn't run in that cell, and its energies at those charges are given the same changes. A still larger cell might move a level by up to as much again, either way. Any other charge takes the change of the nearest one that was repeated.", "As the Fermi level rises through the gap, the defect's charge seems to go from 0 to −1. (0/−1) isn't settled, and came out 0.24 eV above the valence-band top and 1.91 eV below the conduction-band bottom. No positive state was found to be stable in the gap (though the crossing (+1/0) lies only 0.05 eV inside the valence band).", "Counting from the valence-band top, the study from r²SCAN's energies, in the same gap, has (+1/0) at 0.18 eV; (0/−1) at 0.52 eV; (−1/−2) at 2.15 eV. Not all of that study's levels are settled.", "At a charge of 0, with two unpaired electrons and 84% of the atoms' spin on one Co, it has 4 As at 2.44 Å, where In had 4 As at 2.60 Å. At a charge of −1, with three unpaired electrons and 85% of the atoms' spin on one Co, it has 4 As at 2.44 Å, where In had 4 As at 2.60 Å.", "The defect's own relaxation in HSE06 gained 0.67 eV at +2, 0.18 eV at +1, 0.10 eV at 0, 0.06 eV at −1, 0.05 eV at −2 and 0.01 eV at −4.", "The following capture's numbers are only for information, and aren't settled, since its level isn't. At a charge of 0 the defect can capture an electron from the conduction-band bottom, which frees 1.91 eV. The atoms then move, by 2.1 amu^½ Å in mass-weighted distance, and give 0.17 eV to phonons, so the emission peaks at 1.74 eV. Of that relaxation, 0.05 eV is the correction for the cell's size, mostly for the ions' polarisation beyond it. The motion and its forces are only those within the cell. By the forces that set off that motion, the phonons' mean energy is 30 meV, and so the Huang–Rhys factor is 5.6. That makes the band 0.17 eV wide at half its height in the cold, and 0.23 eV at 300 K. The two states' parabolas cross 4.5 eV up, which is the classical barrier to capture without light. Any error in HSE06's gap passes into these energies.", "Where Co has a partly filled d or f shell, its levels are less sure, since its starting structures and spins come from semilocal functionals, and a hybrid too can misplace such a shell."], "on DD-RSH-CAM": ["Our DFT code then relaxed the perfect cell and nine of the defect's structures in DD-RSH-CAM, on the same lattice. The perfect cell's atoms hardly moved. The valence-band top and the gap of 2.26 eV are DD-RSH-CAM's by our DFT code for the crystal's own cell, whose atoms were relaxed likewise, but on a k-mesh and with its symmetry kept. That hardly changed the gap. DD-RSH-CAM's share of exact exchange falls from 100% at short range to 11% at long range, which is the inverse of the crystal's electronic permittivity, and is half way between at 0.4 Å.", "The study in r²SCAN has these doubts. At a charge of 0 the larger supercell gave no usable energy for its lowest state, so that charge's energy and levels aren't settled. That charge may be the lowest in mid-gap, so the energy there isn't settled. The hybrid started only from its structures, so a level beside a charge of 0 isn't settled here either.", "At each structure's end our DFT code searched for a lower electronic state, with the net spin free. The atoms were held in that search, so it can miss a state that is lower only once they have moved. At a charge of +2 the state that counts is that search's, with opposed moments and no net spin, and lies 3.29 eV below the state with no net spin from which the search began, which is part of its gain on relaxing. At a charge of −2 it found a state 0.42 eV lower, with a net moment of 2.0 μB, which isn't counted, since a carrier is in a band or a wide orbital there, which gains too much by exchange with itself in so small a cell.", "With r²SCAN, VASP also relaxed the states that are stable or nearly so in a larger supercell, of 96 atoms whose images lie 14.2 Å apart, and corrected them likewise. That changed their energies by −0.31 eV at +1, −0.04 eV at −1 and −0.09 eV at −2. One more state was run in that cell, but at a charge of 0, a carrier that was held in the first cell didn't stay localised there by our test, which can be too strict, so its energy is less sure. DD-RSH-CAM wasn't run in that cell, and its energies at those charges are given the same changes. A still larger cell might move a level by up to as much again, either way. Any other charge takes the change of the nearest one that was repeated.", "As the Fermi level rises through the gap, the defect's charge seems to go from 0 to −1. (0/−1) isn't settled, and came out 0.21 eV above the valence-band top and 2.05 eV below the conduction-band bottom. No positive state was found to be stable in the gap (though the crossing (+1/0) lies only 0.01 eV inside the valence band).", "Counting from the valence-band top, the study from r²SCAN's energies, in HSE06's gap of 2.2 eV, has (+1/0) at 0.18 eV; (0/−1) at 0.52 eV; (−1/−2) at 2.15 eV. That puts (+1/0) 1.98 eV, (0/−1) 1.63 eV and (−1/−2) 0.00 eV below HSE06's conduction-band bottom. Not all of that study's levels are settled.", "At a charge of 0, with two unpaired electrons and 79% of the atoms' spin on one Co, it has 4 As at 2.50 to 2.52 Å, where In had 4 As at 2.61 Å. At a charge of −1, with three unpaired electrons and 94% of the atoms' spin on one Co, it has 4 As at 2.49 Å, where In had 4 As at 2.61 Å.", "In DD-RSH-CAM some of the charge is in a band at a charge of −4, so that state is left out.", "The defect's own relaxation in DD-RSH-CAM gained 3.48 eV at +2, 0.57 eV at +1, 0.32 eV at 0, 0.16 eV at −1 and 0.10 eV at −2.", "The following capture's numbers are only for information, and aren't settled, since its level isn't. At a charge of 0 the defect can capture an electron from the conduction-band bottom, which frees 2.05 eV. The atoms then move, by 1.8 amu^½ Å in mass-weighted distance, and give 0.14 eV to phonons, so the emission peaks at 1.91 eV. Of that relaxation, 0.04 eV is the correction for the cell's size, mostly for the ions' polarisation beyond it. The motion and its forces are only those within the cell. By the forces that set off that motion, the phonons' mean energy is 30 meV, and so the Huang–Rhys factor is 4.6. That makes the band 0.15 eV wide at half its height in the cold, and 0.21 eV at 300 K. The two states' parabolas cross 6.5 eV up, which is the classical barrier to capture without light. Any error in DD-RSH-CAM's gap passes into these energies.", "Where Co has a partly filled d or f shell, its levels are less sure, since its starting structures and spins come from semilocal functionals, and a hybrid too can misplace such a shell."]}, "run_times": ["HSE06 single point, with a search for lower states, in our DFT code, 2 runs (48 atoms): 164 to 260 s each on 8 vCPUs (AMD EPYC).", "HSE06 relaxation, with a search for lower states, in our DFT code, 10 runs (48 atoms): 103 to 2,775 s each on 8 vCPUs (AMD EPYC, Intel Xeon).", "HSE06 band edges of the host in our DFT code, 2 runs (8 atoms): 9 to 19 s each on 16 vCPUs (AMD EPYC, Intel Xeon).", "HSE06 relaxation of the host's own cell in our DFT code (8 atoms): 13 s on 8 vCPUs (AMD EPYC).", "DD-RSH-CAM single point, with a search for lower states, in our DFT code, 2 runs (48 atoms): 295 to 822 s each on 8 vCPUs (Intel Xeon).", "DD-RSH-CAM relaxation, with a search for lower states, in our DFT code, 10 runs (48 atoms): 132 to 8,009 s each on 8 vCPUs (AMD EPYC, Intel Xeon).", "DD-RSH-CAM band edges of the host in our DFT code, 2 runs (8 atoms): 11 to 12 s each on 16 vCPUs (AMD EPYC).", "DD-RSH-CAM relaxation of the host's own cell in our DFT code (8 atoms): 19 s on 8 vCPUs (AMD EPYC).", "HSE06 single point of a reference in our DFT code, 2 runs (1 to 2 atoms): 20 to 239 s each on 8 vCPUs (AMD EPYC).", "r²SCAN single point, with a search for lower states, in our DFT code, 5 runs (48 atoms): 41 to 166 s each on 8 vCPUs (AMD EPYC, Intel Xeon).", "r²SCAN single point of a reference in our DFT code, 2 runs (1 to 2 atoms): 5 to 28 s each on 8 vCPUs (AMD EPYC)."]}